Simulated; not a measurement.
{"formula": "BN", "space_group": "P6_3/mmc", "property": "a dopant's or impurity's charge states, levels and formation energy", "of": {"defect": "interstitial Ru"}, "series": ["Guests between the atoms in BN (P6_3/mmc)", "Ru between the atoms in different crystals"], "results": {"r²SCAN+rVV10": {"method": {"name": "r²SCAN+rVV10 supercell at one k-point, searched from several starting structures in PBEsol, corrected for its size, and set against HSE06's band edges, with the energies of the states that are stable or nearly so from a larger supercell of 200 atoms", "program": "VASP 6.6.1 for the supercells and the alignment of the band edges, and our DFT code for the host's permittivities, gap in HSE06 and competing phases, with our own scripts for the search, the relaxations and the size correction", "known_error": "As it's run here, against 10 measured levels of interstitials (all in Si or Ge), this method was 0.08 eV off on average, or 7% of the gap (18% at worst), where guessing mid-gap is 27% off. Any that it didn't find in the gap (2) count as at its edge. That passed our mark. As it's run here, against 33 measured levels of 4d and 5d metals on a site (21 in Si or Ge), this method was 0.18 eV off on average, or 14% of the gap (35% at worst), and mostly too high, where guessing mid-gap is 26% off. Any that it didn't find in the gap (5) count as at its edge. That passed our mark. The tests of the method as it's run here weren't blind: the calculation, and our rules for which values count, were refined after results on those cases had been seen, though nothing was fitted to them. Formation energies were checked only for 8 interstitial 3d metals in Si, and were 0.43 eV (16%) from measured ones on average, and mostly too low.", "formation_energies": "They are VASP's, all lowered by 0.10 eV, which is our DFT code's difference from it on single points at a charge of 0, each with its own elements. That is because VASP's PAW files here are lighter."}, "values": {"host_band_gap_in_HSE06_eV": 5.51, "stable_charges": [2, 1, 0, -1, -2], "transition_levels": [{"charges": "+2/+1", "above_valence_band_eV": 1.6, "below_conduction_band_eV": 3.92}, {"charges": "+1/0", "above_valence_band_eV": 2.7, "below_conduction_band_eV": 2.82}, {"charges": "0/-1", "above_valence_band_eV": 4.62, "below_conduction_band_eV": 0.9}, {"charges": "-1/-2", "above_valence_band_eV": 4.91, "below_conduction_band_eV": 0.6}], "formation_energy_with_fermi_level_at_valence_band_top_eV": {"+2": 0.6, "+1": 2.2, "0": 4.9, "-1": 9.51, "-2": 14.42}, "formation_energy_with_fermi_level_in_mid_gap_eV": 4.9, "growth_for_these_energies": {"favours_the_defect": "most", "chemical_potentials_from_elements_at_0_K_eV": {"Ru": 0.0}, "in_equilibrium_with": ["elemental Ru"]}, "unpaired_electrons": {"+2": 0, "+1": 1, "0": 2, "-1": 1, "-2": 0}, "capture_of_a_carrier": {"charge_before": 1, "captures": "electron", "zero_phonon_line_eV": 2.82, "relaxation_energy_eV": 0.73, "mean_phonon_energy_meV": 91, "huang_rhys_factor": 8.0, "classical_barrier_to_nonradiative_capture_eV": 1.49, "emission_peak_if_radiative_eV": 2.09, "emission_width_at_300_K_eV": 0.63}}, "bader_charges": {"method": "Bader's partition of r²SCAN+rVV10's density in our DFT code, on VASP's structures and spins, in units of e. They are usually much smaller than formal charges.", "by_the_cell's_charge": {"+2": {"guest": 0.86, "nearest_neighbours": [{"element": "B", "count": 6, "mean_charge": 2.28, "in_the_perfect_crystal": 2.31}, {"element": "N", "count": 6, "mean_charge": -2.19, "in_the_perfect_crystal": -2.31}]}, "+1": {"guest": 0.59, "nearest_neighbours": [{"element": "B", "count": 6, "mean_charge": 2.27, "in_the_perfect_crystal": 2.31}, {"element": "N", "count": 6, "mean_charge": -2.25, "in_the_perfect_crystal": -2.31}]}, "0": {"guest": 0.31, "nearest_neighbours": [{"element": "B", "count": 6, "mean_charge": 2.24, "in_the_perfect_crystal": 2.31}, {"element": "N", "count": 6, "mean_charge": -2.29, "in_the_perfect_crystal": -2.31}]}, "−1": {"guest": 0.04, "nearest_neighbours": [{"element": "B", "count": 4, "mean_charge": 2.13, "in_the_perfect_crystal": 2.31}, {"element": "N", "count": 4, "mean_charge": -2.28, "in_the_perfect_crystal": -2.31}]}, "−2": {"guest": -0.23, "nearest_neighbours": [{"element": "B", "count": 3, "mean_charge": 2.01, "in_the_perfect_crystal": 2.31}, {"element": "N", "count": 3, "mean_charge": -2.27, "in_the_perfect_crystal": -2.31}]}}}, "second_code": {"method": "Our DFT code repeated the stable states in r²SCAN+rVV10 as single points on VASP's structures and spins, with its own PAW files and its own energies of the elements. It then searched each for a lower electronic state, with the spin free and the atoms held. The structures, the band edges, any change in a larger supercell and any hydrogen-like estimate are taken from the first calculation, so those aren't checked.", "levels_above_valence_band": {"(+2/+1)": {"VASP_eV": 1.6, "dft_eV": 1.57, "difference_as_percent_of_the_gap": -0.4}, "(+1/0)": {"VASP_eV": 2.7, "dft_eV": 2.67, "difference_as_percent_of_the_gap": -0.5}, "(0/−1)": {"VASP_eV": 4.62, "dft_eV": 4.61, "difference_as_percent_of_the_gap": -0.1}, "(−1/−2)": {"VASP_eV": 4.91, "dft_eV": 4.9, "difference_as_percent_of_the_gap": -0.2}}, "formation_energy_from_the_elements_in_mid_gap": {"VASP_eV": 5.0, "dft_eV": 4.9, "difference_as_percent": -2.1}, "search_by_charge": {"+2": "It found no state more than 0.05 eV lower.", "+1": "It found no state more than 0.05 eV lower.", "0": "It found no state more than 0.05 eV lower.", "−1": "It found no state more than 0.05 eV lower.", "−2": "It found no state more than 0.05 eV lower."}}, "g0w0": {"method": "Our DFT code ran G₀W₀ from r²SCAN, without spin–orbit coupling, on the host's own cell, with a k-mesh of 6×6×2, and on the defect's closed shells, with the supercell's 96 sites and one k-point. A closed shell's quasiparticle gives the level with the atoms held, and our own code corrects that for the cell's size, taking its charge as a point. VASP's energy of the relaxation that follows is added where an electron leaves, and subtracted where one arrives. A level that takes several electrons at once is the mean of its steps. These levels weren't converged in the cell's size or checked against measurements, and a d or f level can depend strongly on the functional from which G₀W₀ starts.", "host's_gap_eV": 6.34, "levels": {"(+2/+1)": {"r²SCAN+rVV10's_level_as_percent_of_HSE06's_gap": 29, "G₀W₀'s_level_above_its_valence_band_eV": 1.78, "as_percent_of_its_gap": 28, "steps": [{"from_charge": 2, "to_charge": 1, "G₀W₀'s_level_with_the_atoms_held_eV": 2.58, "r²SCAN+rVV10's_relaxation_energy_eV": 0.75, "change_in_a_larger_supercell_eV": -0.05}]}, "(−1/−2)": {"r²SCAN+rVV10's_level_as_percent_of_HSE06's_gap": 89, "G₀W₀'s_level_above_its_valence_band_eV": 5.45, "as_percent_of_its_gap": 86, "steps": [{"from_charge": -2, "to_charge": -1, "G₀W₀'s_level_with_the_atoms_held_eV": 4.94, "r²SCAN+rVV10's_relaxation_energy_eV": 0.56, "change_in_a_larger_supercell_eV": -0.05}]}}}}, "HSE06": {"method": {"name": "HSE06 supercell at one k-point, with the atoms relaxed from where r²SCAN+rVV10 left them after a search in PBEsol, and corrected for its size, with r²SCAN+rVV10's changes of energy in a larger supercell of 200 atoms", "program": "Our DFT code, after the semilocal runs in VASP 6.6.1, with our own scripts for the search, the relaxations and the size correction", "known_error": "As it's run here, against 9 measured levels of interstitials (all in Si or Ge), this method was 0.13 eV off on average, or 12% of the gap (28% at worst), where guessing mid-gap is 26% off. Any that it didn't find in the gap (2) count as at its edge. That missed our pass mark, since it lacked over a fifth of the levels. It gave no value for 1 more. As it's run here, against 33 measured levels of 4d and 5d metals on a site (21 in Si or Ge), this method was 0.12 eV off on average, or 10% of the gap (32% at worst), and mostly too high, where guessing mid-gap is 26% off. Any that it didn't find in the gap (6) count as at its edge. That passed our mark. The tests of the method as it's run here weren't blind: the calculation, and our rules for which values count, were refined after results on those cases had been seen, though nothing was fitted to them."}, "values": {"host_band_gap_eV": 5.51, "stable_charges": [2, 1, 0, -1, -2], "transition_levels": [{"charges": "+2/+1", "above_valence_band_eV": 1.58, "below_conduction_band_eV": 3.94}, {"charges": "+1/0", "above_valence_band_eV": 2.8, "below_conduction_band_eV": 2.72}, {"charges": "0/-1", "above_valence_band_eV": 4.73, "below_conduction_band_eV": 0.78}, {"charges": "-1/-2", "above_valence_band_eV": 5.04, "below_conduction_band_eV": 0.47}], "capture_of_a_carrier": {"charge_before": 0, "captures": "hole", "zero_phonon_line_eV": 2.8, "relaxation_energy_eV": 0.74, "mean_phonon_energy_meV": 92, "huang_rhys_factor": 8.0, "classical_barrier_to_nonradiative_capture_eV": 1.43, "emission_peak_if_radiative_eV": 2.06, "emission_width_at_300_K_eV": 0.63}}}, "DD-RSH-CAM": {"method": {"name": "DD-RSH-CAM supercell at one k-point, with the atoms relaxed from where r²SCAN+rVV10 left them after a search in PBEsol, and corrected for its size, with r²SCAN+rVV10's changes of energy in a larger supercell of 200 atoms", "program": "Our DFT code, after the semilocal runs in VASP 6.6.1, with our own scripts for the search, the relaxations and the size correction", "known_error": "As it's run here, against 9 measured levels of interstitials (all in Si or Ge), this method was 0.23 eV off on average, or 20% of the gap (54% at worst), and mostly too high, where guessing mid-gap is 26% off. Any that it didn't find in the gap (2) count as at its edge. That missed our pass mark, since it lacked over a fifth of the levels. It gave no value for 1 more. As it's run here, against 31 measured levels of 4d and 5d metals on a site (21 in Si or Ge), this method was 0.17 eV off on average, or 13% of the gap (32% at worst), and mostly too high, where guessing mid-gap is 25% off. Any that it didn't find in the gap (6) count as at its edge. That passed our mark. It gave no value for 2 more. The tests of the method as it's run here weren't blind: the calculation, and our rules for which values count, were refined after results on those cases had been seen, though nothing was fitted to them."}, "values": {"host_band_gap_eV": 6.73, "stable_charges": [2, 1, 0, -1, -2], "transition_levels": [{"charges": "+2/+1", "above_valence_band_eV": 2.2, "below_conduction_band_eV": 4.53}, {"charges": "+1/0", "above_valence_band_eV": 3.44, "below_conduction_band_eV": 3.29}, {"charges": "0/-1", "above_valence_band_eV": 5.88, "below_conduction_band_eV": 0.85}, {"charges": "-1/-2", "above_valence_band_eV": 6.06, "below_conduction_band_eV": 0.67}], "capture_of_a_carrier": {"charge_before": 0, "captures": "hole", "zero_phonon_line_eV": 3.44, "relaxation_energy_eV": 0.81, "mean_phonon_energy_meV": 95, "huang_rhys_factor": 8.6, "classical_barrier_to_nonradiative_capture_eV": 2.12, "emission_peak_if_radiative_eV": 2.62, "emission_width_at_300_K_eV": 0.67}}}}, "agreement": "The functionals r²SCAN+rVV10, HSE06 and DD-RSH-CAM agree that this defect can turn positive (a donor level) or negative (an acceptor level), and that it is stable at a charge of +2, +1, 0, −1 and −2. A level counts here however deep it is, and needn't dope the crystal. Of the levels that can be compared, (+2/+1) differs most: r²SCAN+rVV10, HSE06 and DD-RSH-CAM put it 29%, 29% and 33% of the way up their gaps, and differ by 4% of the gap. These results aren't independent: the hybrids start from r²SCAN+rVV10's structures and spins, or from each other's, and try no other charge, and r²SCAN+rVV10 takes HSE06's band edges.", "formation_energy_from_the_elements_in_mid_gap": {"about": "The guest comes from its element at 0 K, and any atom that it replaces returns to its own, so no compound limits their chemical potentials. The Fermi level is in the middle of HSE06's gap, and each method has its own lowest charge there. The elements have r²SCAN's structures and magnetic orders in each method, but for weak moments and moves worth under 0.05 eV, and any change that r²SCAN found in a larger supercell is added in each. Unless it's noted otherwise, the r²SCAN and rev-vdW-DF2 values are VASP's, shifted by our DFT code's difference from it on single points in r²SCAN. The HSE06 value comes from the same code and supercells as its levels, with no dispersion forces. The rev-vdW-DF2 value comes from single points in VASP on r²SCAN's structures and spins, at each charge within 0.5 eV of the lowest in r²SCAN. HSE06's and rev-vdW-DF2's formation energies haven't been checked against measurements. The charge in mid-gap is 0 in r²SCAN+rVV10, +1 in HSE06, 0 in rev-vdW-DF2. HSE06's value rests on elemental Ru, and a hybrid is poorly suited to a metal with partly filled d bands.", "r²SCAN+rVV10": {"program": "VASP, shifted towards our DFT code", "charge": 0, "energy_eV": 4.9}, "HSE06": {"program": "our DFT code", "charge": 1, "energy_eV": 4.49, "by_charge_with_fermi_level_at_valence_band_top_eV": {"+2": 0.15, "+1": 1.73, "0": 4.53, "−1": 9.26, "−2": 14.3}}, "rev-vdW-DF2": {"program": "VASP, shifted towards our DFT code", "charge": 0, "energy_eV": 5.06}, "agreement": {"on_the_sign": "they agree", "spread_eV": 0.57, "spread_as_percent_of_the_mean_size": 12}}, "explaining_quantities": {"about": "These are for the first supercell, and the charges that came out stable, except those whose energy is only an estimate. Each functional relaxes from the last one's structure, and stops once it's predicted to gain under 8 meV more (16 in r²SCAN, after its first step), so distances may be a few hundredths of an Å off its own minimum, or still the last one's. One k-point can split bonds that should be equal, by as much as 6% for a soft centre in a narrow gap, and so a splitting of that size doesn't show a real distortion. A guest's move off its site may be false too. Orbitals are Kohn–Sham ones at the supercell's one k-point, which misses the band edges, and count from that functional's own valence-band top with no correction for the cell's charge, so they aren't transition levels. The nearest atoms needn't all be bonded.", "host_band_edges_on_r²SCAN+rVV10's_structure_with_the_mean_potentials_aligned": {"r²SCAN+rVV10": {"valence_band_top_eV": 0.0, "conduction_band_bottom_eV": 4.76}, "HSE06": {"valence_band_top_eV": -0.55, "conduction_band_bottom_eV": 4.96}}, "host_static_permittivity_in_r²SCAN_principal_values": [3.2, 6.3, 6.3], "r²SCAN+rVV10": {"moments_and_shares": "within VASP's atomic spheres", "by_charge": {"+2": {"nearest_atoms_Å": {"N": [2.22, 2.23, 2.23, 2.23, 2.23, 2.23], "B": [2.34, 2.34, 2.34, 2.34, 2.35, 2.35]}, "largest_move_of_a_host_atom_Å": 0.19, "the_cell's_moment_μB": 0, "highest_filled_orbital": {"eV": -0.23, "percent_on_the_guest": 6}, "lowest_empty_orbital": {"eV": 2.43, "percent_on_the_guest": 71}}, "+1": {"nearest_atoms_Å": {"N": [2.25, 2.25, 2.26, 2.26, 2.46, 2.46], "B": [2.32, 2.32, 2.37, 2.37, 2.37, 2.37]}, "largest_move_of_a_host_atom_Å": 0.34, "the_cell's_moment_μB": 1, "moment_on_the_guest_μB": 0.83, "highest_filled_orbital": {"eV": 1.72, "percent_on_the_guest": 71}, "lowest_empty_orbital": {"eV": 2.81, "percent_on_the_guest": 73}}, "0": {"nearest_atoms_Å": {"B": [2.36, 2.36, 2.36, 2.36, 2.36, 2.36], "N": [2.42, 2.42, 2.42, 2.42, 2.42, 2.42]}, "largest_move_of_a_host_atom_Å": 0.3, "the_cell's_moment_μB": 2, "moment_on_the_guest_μB": 1.72, "highest_filled_orbital": {"eV": 2.23, "percent_on_the_guest": 74}, "lowest_empty_orbital": {"eV": 4.51, "percent_on_the_guest": 81}}, "-1": {"nearest_atoms_Å": {"B": [2.14, 2.16, 2.28, 2.36, 2.62, 2.66], "N": [2.25, 2.29, 2.42, 2.45]}, "largest_move_of_a_host_atom_Å": 0.41, "the_cell's_moment_μB": 1, "moment_on_the_guest_μB": 0.87, "highest_filled_orbital": {"eV": 2.86, "percent_on_the_guest": 74}, "lowest_empty_orbital": {"eV": 3.91, "percent_on_the_guest": 76}}, "-2": {"nearest_atoms_Å": {"B": [2.05, 2.12, 2.13, 2.52, 2.52], "N": [2.13, 2.35, 2.36]}, "largest_move_of_a_host_atom_Å": 0.44, "the_cell's_moment_μB": 0, "highest_filled_orbital": {"eV": 3.1, "percent_on_the_guest": 81}, "lowest_empty_orbital": {"eV": 5.14, "percent_on_the_guest": 14}}}}, "HSE06": {"moments_and_shares": "Hirshfeld's and Voronoi's, in our DFT code", "by_charge": {"+2": {"nearest_atoms_Å": {"N": [2.19, 2.19, 2.2, 2.2, 2.2, 2.2], "B": [2.31, 2.31, 2.31, 2.32, 2.32, 2.32]}, "largest_move_of_a_host_atom_Å": 0.15, "the_cell's_moment_μB": 0, "highest_filled_orbital": {"eV": -0.23, "percent_on_the_guest": 1}, "lowest_empty_orbital": {"eV": 3.65, "percent_on_the_guest": 55}}, "+1": {"nearest_atoms_Å": {"N": [2.23, 2.23, 2.23, 2.23, 2.42, 2.42], "B": [2.3, 2.3, 2.34, 2.34, 2.34, 2.34]}, "largest_move_of_a_host_atom_Å": 0.3, "the_cell's_moment_μB": 1, "moment_on_the_guest_μB": 0.77, "highest_filled_orbital": {"eV": 1.62, "percent_on_the_guest": 54}, "lowest_empty_orbital": {"eV": 4.12, "percent_on_the_guest": 57}}, "0": {"nearest_atoms_Å": {"B": [2.33, 2.33, 2.33, 2.33, 2.33, 2.33], "N": [2.38, 2.38, 2.38, 2.38, 2.38, 2.38]}, "largest_move_of_a_host_atom_Å": 0.25, "the_cell's_moment_μB": 2, "moment_on_the_guest_μB": 1.6, "highest_filled_orbital": {"eV": 2.25, "percent_on_the_guest": 57}, "lowest_empty_orbital": {"eV": 5.69, "percent_on_the_guest": 47}}, "-1": {"nearest_atoms_Å": {"B": [2.11, 2.13, 2.25, 2.35, 2.6], "N": [2.23, 2.27, 2.39, 2.44]}, "largest_move_of_a_host_atom_Å": 0.36, "the_cell's_moment_μB": 1, "moment_on_the_guest_μB": 0.81, "highest_filled_orbital": {"eV": 2.97, "percent_on_the_guest": 56}, "lowest_empty_orbital": {"eV": 5.11, "percent_on_the_guest": 47}}, "-2": {"nearest_atoms_Å": {"B": [2.01, 2.09, 2.1, 2.5, 2.51], "N": [2.1, 2.32, 2.33]}, "largest_move_of_a_host_atom_Å": 0.38, "the_cell's_moment_μB": 0, "highest_filled_orbital": {"eV": 3.24, "percent_on_the_guest": 59}, "lowest_empty_orbital": {"eV": 5.95, "percent_on_the_guest": 3}}}}, "DD-RSH-CAM": {"moments_and_shares": "Hirshfeld's and Voronoi's, in our DFT code", "by_charge": {"+2": {"nearest_atoms_Å": {"N": [2.19, 2.19, 2.2, 2.2, 2.2, 2.2], "B": [2.31, 2.31, 2.31, 2.32, 2.32, 2.32]}, "largest_move_of_a_host_atom_Å": 0.15, "the_cell's_moment_μB": 0, "highest_filled_orbital": {"eV": -0.23, "percent_on_the_guest": 0}, "lowest_empty_orbital": {"eV": 5.16, "percent_on_the_guest": 55}}, "+1": {"nearest_atoms_Å": {"N": [2.24, 2.24, 2.24, 2.24, 2.42, 2.42], "B": [2.31, 2.31, 2.35, 2.34, 2.34, 2.35]}, "largest_move_of_a_host_atom_Å": 0.29, "the_cell's_moment_μB": 1, "moment_on_the_guest_μB": 0.81, "highest_filled_orbital": {"eV": 1.39, "percent_on_the_guest": 49}, "lowest_empty_orbital": {"eV": 5.63, "percent_on_the_guest": 56}}, "0": {"nearest_atoms_Å": {"B": [2.34, 2.34, 2.34, 2.34, 2.34, 2.34], "N": [2.39, 2.39, 2.39, 2.39, 2.39, 2.39]}, "largest_move_of_a_host_atom_Å": 0.26, "the_cell's_moment_μB": 2, "moment_on_the_guest_μB": 1.68, "highest_filled_orbital": {"eV": 1.97, "percent_on_the_guest": 53}, "lowest_empty_orbital": {"eV": 7.04, "percent_on_the_guest": 4}}, "-1": {"nearest_atoms_Å": {"B": [2.09, 2.13, 2.22, 2.37, 2.58], "N": [2.21, 2.28, 2.37, 2.44]}, "largest_move_of_a_host_atom_Å": 0.35, "the_cell's_moment_μB": 1, "moment_on_the_guest_μB": 0.89, "highest_filled_orbital": {"eV": 3.35, "percent_on_the_guest": 55}, "lowest_empty_orbital": {"eV": 6.68, "percent_on_the_guest": 33}}, "-2": {"nearest_atoms_Å": {"B": [1.98, 2.07, 2.08], "N": [2.09, 2.31, 2.32]}, "largest_move_of_a_host_atom_Å": 0.36, "the_cell's_moment_μB": 0, "highest_filled_orbital": {"eV": 3.49, "percent_on_the_guest": 58}, "lowest_empty_orbital": {"eV": 7.2, "percent_on_the_guest": 3}}}}}, "structure": {"host": {"relaxed_in": "r²SCAN+rVV10", "relaxed_by": "our DFT code", "cell": {"a": 2.501, "c": 6.529}, "sites": [["B", "2c", "1/3", "2/3", 0.25], ["N", "2d", "1/3", "2/3", 0.75]], "starting_structure": "a measured one from the Crystallography Open Database"}, "defect_in_r²SCAN+rVV10": {"supercell_vectors_Å": [[3.751, -6.497, 6.529], [-7.502, 0.0, 6.529], [-5.001, -8.662, 0.0]], "the_16_nearest_atoms_from_the_guest_by_charge_Å": {"+2": [["N", -1.24, 0.71, 1.71], ["N", 1.24, 0.71, 1.71], ["N", 0.0, 1.43, -1.71], ["N", 0.0, -1.44, 1.7], ["N", 1.24, -0.72, -1.71], ["N", -1.24, -0.71, -1.72], ["B", 0.0, 1.49, 1.8], ["B", -1.29, -0.75, 1.8], ["B", 1.29, -0.75, 1.8], ["B", 1.29, 0.75, -1.81], ["B", -1.3, 0.75, -1.81], ["B", 0.0, -1.49, -1.81], ["B", -2.52, 1.45, 1.63], ["B", 2.53, 1.45, 1.63], ["B", 0.0, 2.92, -1.64], ["B", 2.53, -1.46, -1.64]], "+1": [["N", 1.24, -0.71, -1.74], ["N", -1.24, 0.71, 1.74], ["N", -1.24, -0.71, -1.75], ["N", 1.24, 0.71, 1.75], ["B", 0.0, -1.48, -1.79], ["B", 0.0, 1.48, 1.79], ["B", 1.27, -0.76, 1.85], ["B", 1.26, 0.75, -1.85], ["B", -1.27, 0.76, -1.85], ["B", -1.27, -0.75, 1.85], ["N", 0.0, -1.47, 1.97], ["N", 0.0, 1.47, -1.97], ["B", 2.52, -1.45, -1.63], ["B", -2.52, 1.45, 1.64], ["B", 2.52, 1.45, 1.66], ["B", -2.52, -1.45, -1.66]], "0": [["B", -1.26, -0.73, 1.86], ["B", 1.26, 0.73, -1.86], ["B", -1.27, 0.73, -1.85], ["B", 1.27, -0.73, 1.85], ["B", 0.0, 1.46, 1.86], ["B", 0.0, -1.46, -1.86], ["N", 1.26, -0.73, -1.93], ["N", -1.26, 0.73, 1.93], ["N", 0.0, 1.46, -1.93], ["N", -1.26, -0.73, -1.93], ["N", 1.26, 0.73, 1.93], ["N", 0.0, -1.46, 1.93], ["B", -2.51, 1.45, 1.75], ["B", 2.51, -1.45, -1.75], ["B", 0.0, -2.9, 1.76], ["B", 0.0, 2.9, -1.76]], "-1": [["B", -0.95, -0.3, 1.89], ["B", 0.3, -1.01, -1.88], ["N", -0.95, -0.26, -2.02], ["B", -0.91, 1.18, -1.73], ["N", 0.33, -1.0, 2.03], ["B", 1.56, -0.25, 1.75], ["N", -0.94, 1.18, 1.89], ["N", 1.57, -0.27, -1.86], ["B", 0.33, 1.9, 1.78], ["B", 1.56, 1.19, -1.79], ["N", 1.59, 1.21, 1.94], ["N", 0.33, 1.94, -1.98], ["B", -2.18, -0.98, -1.77], ["B", 0.32, -2.42, 1.78], ["N", -2.22, -1.01, 1.91], ["N", 0.32, -2.47, -1.9]], "-2": [["B", -0.68, -0.38, 1.89], ["B", 0.64, -1.07, -1.72], ["N", -0.63, -0.35, -2.0], ["B", -0.61, 1.1, -1.72], ["N", 0.63, -1.08, 1.98], ["N", -0.63, 1.1, 1.99], ["B", 0.61, 1.79, 1.66], ["B", 1.85, -0.35, 1.67], ["B", -1.85, -1.06, -1.64], ["N", 1.91, -0.35, -2.03], ["N", 1.89, 1.1, 1.78], ["N", 0.64, 1.85, -2.05], ["B", 1.87, 1.09, -1.94], ["N", -1.94, -1.11, 2.02], ["B", 0.62, -2.5, 1.74], ["B", -1.87, 1.8, 1.73]]}}}, "notes": {"on all the methods": ["Charges from +4 to −2 were calculated, in a supercell of 96 atoms whose images lie 9.9 Å apart. There, at one mean-value k-point, away from Γ, VASP relaxed 55 defect structures with PBEsol, and then, with r²SCAN+rVV10, the best at each charge that the defect held. A relaxation stops, often at its first step in the second functional, once it is predicted to gain under 4 meV more in the first or 8 meV in the second (16 after its first step), and that gain is counted. One that runs out of steps may have up to 50 meV left. The size correction (after Kumagai and Oba) uses a static permittivity of 3.2 to 6.3 by axis. Of the structures in PBEsol, 36 began from random places, at charges of +2, +1, 0, −1 and −2. Where PBEsol left other forms near the best there, the lowest few were relaxed in r²SCAN+rVV10 too. Last, eight in PBEsol began from the best structure of a nearby charge. That stage found no clearly lower state that is counted.", "Only its likeliest places and some random ones were calculated, so a lower one may have been missed.", "A guest that takes a host atom's site, and leaves that atom between the others, can count as this defect too, but the search often misses such forms. The values aren't compared with those of the two as separate defects, which may cost less.", "Only the nearest neighbours are listed, so longer bonds may be left out.", "Every value leaves out spin–orbit coupling, which in r²SCAN+rVV10 hardly changes the host's gap.", "The host was relaxed with its symmetry kept. On a coarser k-mesh that both codes took, VASP's gap with the supercell's PAW files differs from our DFT code's in HSE06 by −0.008 eV (−0.1%), and in DD-RSH-CAM by −0.008 eV (−0.1%).", "DD-RSH-CAM's share of exact exchange comes from the electronic permittivity in r²SCAN, and wasn't made self-consistent. Fitted to the screening in the random-phase approximation on r²SCAN's bands, its inverse range is 1.42 Å⁻¹.", "The search can still miss a lower structure. In 91 settled defects of a random sample, twelve further random starting structures at each charge that they held lowered the least energy at some Fermi level by over 0.1 eV in 11, in r²SCAN's first supercell. The median of those falls was 0.4 eV (17% of the gap), and the largest 1.9 eV. Counting unstable charges too, 27 of 424 states fell by over 0.1 eV. This record's values include no such further random structures.", "To scale any error here, 0.1 eV is 1.8% of this crystal's gap in HSE06. The tests and other runs of ours that the methods' notes cite mostly used earlier builds of the programs."], "on r²SCAN+rVV10": ["Aligned by the mean electrostatic potential, HSE06's valence-band top lies 0.55 eV below r²SCAN+rVV10's, and its conduction-band bottom 0.21 eV above r²SCAN+rVV10's, whose gap is 4.76 eV with the supercell's settings. Unless it is said below, a deep level stays put while those edges move, so its depth changes by that edge's shift.", "With r²SCAN+rVV10, VASP also relaxed the states that are stable or nearly so in a larger supercell, of 200 atoms whose images lie 12.5 Å apart, and corrected them likewise. That changed their energies by +0.02 eV at +2, −0.04 eV at +1, −0.06 eV at 0, −0.05 eV at −1 and −0.10 eV at −2. The results include those changes, while the structures and the relaxation that follows a capture are the first cell's. Any other charge takes the change of the nearest one that was repeated. Counting from the valence-band top, the first cell alone gave (+2/+1) at 1.65 eV; (+1/0) at 2.72 eV; (0/−1) at 4.61 eV; (−1/−2) at 4.96 eV.", "At a charge of +2, it has 6 N at 2.23 Å and 6 B at 2.34 Å. At a charge of +1, with one unpaired electron and 81% of the atoms' spin on one Ru, it has 6 N at 2.25 to 2.46 Å and 6 B at 2.32 to 2.37 Å. At a charge of 0, with two unpaired electrons and 83% of the atoms' spin on one Ru, it has 6 B at 2.36 Å and 6 N at 2.42 Å. At a charge of −1, with one unpaired electron and 84% of the atoms' spin on one Ru, it has 4 B at 2.14 to 2.36 Å and 4 N at 2.25 to 2.45 Å. At a charge of −2, it has 3 B at 2.05 to 2.13 Å and 3 N at 2.13 to 2.36 Å.", "At a charge of +1 the defect can capture an electron from the conduction-band bottom, which frees 2.82 eV. The atoms then move, by 1.8 amu^½ Å in mass-weighted distance, and give 0.73 eV to phonons, so the emission peaks at 2.09 eV. Of that relaxation, 0.13 eV is the correction for the cell's size, mostly for the ions' polarisation beyond it. The motion and its forces are only those within the cell. By the forces that set off that motion, the phonons' mean energy is 91 meV, and so the Huang–Rhys factor is 8.0. That makes the band 0.61 eV wide at half its height in the cold, and 0.63 eV at 300 K. The two states' parabolas cross 1.5 eV up, which is the classical barrier to capture without light. Any error in HSE06's gap passes into these energies. Stiff modes rule the phonons' mean energy, so the Huang–Rhys factor is a lower bound. This isn't the light of a transition within Ru's own d or f shells, which wasn't calculated. In our tests of an earlier version of this method in GaN, emission peaks were 0.15 to 0.9 eV too low, or 4 to 26% of its gap.", "Each layer's mean position in its plane was held, since in a supercell one defect can make whole layers slide, as it couldn't in a large crystal. Where Ru has a partly filled d or f shell, its levels are less sure, since r²SCAN misplaces such a shell.", "The size correction reaches 2.0 eV in the first supercell, so the energy at a charge of +2 is less sure. HSE06 often makes so wide a gap too narrow, by a few tenths of an eV or, in the widest, by over 2 eV, so levels may lie further from one edge or both than is given, and one just inside the true gap may be missed. The edges' error also passes into the formation energies of charged states, and of those with a shallow or localised carrier.", "The chemical potentials rest on energies at 0 K in r²SCAN+rVV10, by our DFT code, of the elements, the host and any competing phases, each relaxed within its symmetry and searched for lower magnetic states in small cells. Those phases were picked from lists of known and predicted crystals by earlier calculations and learned potentials' estimates, so one may have been missed. Unmeasured cells that seem to be only the host with a little of the guest weren't counted."], "on HSE06": ["Our DFT code then relaxed the perfect cell and five of the defect's structures in HSE06, on the same lattice but without dispersion forces. The perfect cell's atoms hardly moved. The valence-band top is the perfect cell's highest level, moved by HSE06's step from its k-point to the true top, and the gap of 5.5 eV is HSE06's by our DFT code.", "At each structure's end our DFT code searched for a lower electronic state, with the net spin free. The atoms were held in that search, so it can miss a state that is lower only once they have moved. For the states that count it found none more than 0.03 eV lower.", "With r²SCAN+rVV10, VASP also relaxed the states that are stable or nearly so in a larger supercell, of 200 atoms whose images lie 12.5 Å apart, and corrected them likewise. That changed their energies by +0.02 eV at +2, −0.04 eV at +1, −0.06 eV at 0, −0.05 eV at −1 and −0.10 eV at −2. HSE06 wasn't run in that cell, and its energies at those charges are given the same changes. Any other charge takes the change of the nearest one that was repeated.", "As the Fermi level rises through the gap, the defect's charge goes from +2 to +1, then 0, then −1, then −2. (+2/+1) lies 1.58 eV above the valence-band top and 3.94 eV below the conduction-band bottom. (+1/0) lies 2.80 eV above the valence-band top and 2.72 eV below the conduction-band bottom. (0/−1) lies 4.73 eV above the valence-band top and 0.78 eV below the conduction-band bottom. (−1/−2) lies 5.04 eV above the valence-band top and 0.47 eV below the conduction-band bottom.", "Counting from the valence-band top, the study from r²SCAN+rVV10's energies, in the same gap, has (+2/+1) at 1.60 eV; (+1/0) at 2.70 eV; (0/−1) at 4.62 eV; (−1/−2) at 4.91 eV.", "At a charge of +2, it has 6 N at 2.20 Å and 6 B at 2.32 Å. At a charge of +1, with one unpaired electron and 76% of the atoms' spin on one Ru, it has 6 N at 2.23 to 2.42 Å and 6 B at 2.30 to 2.34 Å. At a charge of 0, with two unpaired electrons and 79% of the atoms' spin on one Ru, it has 6 B at 2.33 Å and 6 N at 2.38 Å. At a charge of −1, with one unpaired electron and 78% of the atoms' spin on one Ru, it has 4 B at 2.11 to 2.35 Å and 4 N at 2.23 to 2.44 Å. At a charge of −2, it has 3 B at 2.01 to 2.10 Å and 3 N at 2.10 to 2.33 Å.", "The defect's own relaxation in HSE06 gained 0.06 eV at +2, 0.04 eV at +1, 0.04 eV at 0, 0.05 eV at −1 and 0.07 eV at −2.", "At a charge of 0 the defect can capture a hole from the valence-band top, which frees 2.80 eV. The atoms then move, by 1.6 amu^½ Å in mass-weighted distance, and give 0.74 eV to phonons, so the emission peaks at 2.06 eV. Of that relaxation, 0.14 eV is the correction for the cell's size, mostly for the ions' polarisation beyond it. The motion and its forces are only those within the cell. By the forces that set off that motion, the phonons' mean energy is 92 meV, and so the Huang–Rhys factor is 8.0. That makes the band 0.61 eV wide at half its height in the cold, and 0.63 eV at 300 K. The two states' parabolas cross 1.4 eV up, which is the classical barrier to capture without light. Any error in HSE06's gap passes into these energies. Stiff modes rule the phonons' mean energy, so the Huang–Rhys factor is a lower bound. This isn't the light of a transition within Ru's own d or f shells, which wasn't calculated. This hybrid's light, as it's calculated here, wasn't checked against measurement.", "Each layer's mean position in its plane was held, since in a supercell one defect can make whole layers slide, as it couldn't in a large crystal. Where Ru has a partly filled d or f shell, its levels are less sure, since its starting structures and spins come from semilocal functionals, and a hybrid too can misplace such a shell.", "HSE06 often makes so wide a gap too narrow, by a few tenths of an eV or, in the widest, by over 2 eV, so levels may lie further from one edge or both than is given, and one just inside the true gap may be missed."], "on DD-RSH-CAM": ["Our DFT code then relaxed the perfect cell and five of the defect's structures in DD-RSH-CAM, on the same lattice but without dispersion forces. The perfect cell's atoms hardly moved. The valence-band top is the perfect cell's highest level, moved by DD-RSH-CAM's step from its k-point to the true top, and the gap of 6.7 eV is DD-RSH-CAM's by our DFT code. DD-RSH-CAM's share of exact exchange falls from 100% at short range to 26% at long range, which is the inverse of the crystal's electronic permittivity, and is half way between at 0.3 Å.", "At each structure's end our DFT code searched for a lower electronic state, with the net spin free. The atoms were held in that search, so it can miss a state that is lower only once they have moved. For the states that count it found none more than 0.03 eV lower.", "With r²SCAN+rVV10, VASP also relaxed the states that are stable or nearly so in a larger supercell, of 200 atoms whose images lie 12.5 Å apart, and corrected them likewise. That changed their energies by +0.02 eV at +2, −0.04 eV at +1, −0.06 eV at 0, −0.05 eV at −1 and −0.10 eV at −2. DD-RSH-CAM wasn't run in that cell, and its energies at those charges are given the same changes. Any other charge takes the change of the nearest one that was repeated.", "As the Fermi level rises through the gap, the defect's charge goes from +2 to +1, then 0, then −1, then −2. (+2/+1) lies 2.20 eV above the valence-band top and 4.53 eV below the conduction-band bottom. (+1/0) lies 3.44 eV above the valence-band top and 3.29 eV below the conduction-band bottom. (0/−1) lies 5.88 eV above the valence-band top and 0.85 eV below the conduction-band bottom. (−1/−2) lies 6.06 eV above the valence-band top and 0.67 eV below the conduction-band bottom.", "Counting from the valence-band top, the study from r²SCAN+rVV10's energies, in HSE06's gap of 5.5 eV, has (+2/+1) at 1.60 eV; (+1/0) at 2.70 eV; (0/−1) at 4.62 eV; (−1/−2) at 4.91 eV. That puts (+2/+1) 3.92 eV, (+1/0) 2.82 eV, (0/−1) 0.90 eV and (−1/−2) 0.60 eV below HSE06's conduction-band bottom.", "At a charge of +2, it has 6 N at 2.19 Å and 6 B at 2.32 Å. At a charge of +1, with one unpaired electron and 80% of the atoms' spin on one Ru, it has 6 N at 2.24 to 2.42 Å and 6 B at 2.31 to 2.35 Å. At a charge of 0, with two unpaired electrons and 82% of the atoms' spin on one Ru, it has 6 B at 2.34 Å and 6 N at 2.39 Å. At a charge of −1, with one unpaired electron and 81% of the atoms' spin on one Ru, it has 4 B at 2.09 to 2.37 Å and 4 N at 2.21 to 2.44 Å. At a charge of −2, it has 3 B at 1.98 to 2.08 Å and 3 N at 2.09 to 2.32 Å.", "The defect's own relaxation in DD-RSH-CAM gained 0.07 eV at +2, 0.04 eV at +1, 0.04 eV at 0, 0.09 eV at −1 and 0.13 eV at −2.", "At a charge of 0 the defect can capture a hole from the valence-band top, which frees 3.44 eV. The atoms then move, by 1.6 amu^½ Å in mass-weighted distance, and give 0.81 eV to phonons, so the emission peaks at 2.62 eV. Of that relaxation, 0.14 eV is the correction for the cell's size, mostly for the ions' polarisation beyond it. The motion and its forces are only those within the cell. By the forces that set off that motion, the phonons' mean energy is 95 meV, and so the Huang–Rhys factor is 8.6. That makes the band 0.65 eV wide at half its height in the cold, and 0.67 eV at 300 K. The two states' parabolas cross 2.1 eV up, which is the classical barrier to capture without light. Any error in DD-RSH-CAM's gap passes into these energies. Stiff modes rule the phonons' mean energy, so the Huang–Rhys factor is a lower bound. This isn't the light of a transition within Ru's own d or f shells, which wasn't calculated. This hybrid's light, as it's calculated here, wasn't checked against measurement.", "Each layer's mean position in its plane was held, since in a supercell one defect can make whole layers slide, as it couldn't in a large crystal. Where Ru has a partly filled d or f shell, its levels are less sure, since its starting structures and spins come from semilocal functionals, and a hybrid too can misplace such a shell.", "The charge −1 is stable by only 0.09 eV, which is within this method's error, so it may not be stable at all."]}, "run_times": ["HSE06 single point, with a search for lower states, in our DFT code (96 atoms): 127 s on 8 vCPUs (AMD EPYC).", "HSE06 relaxation, with a search for lower states, in our DFT code (96 atoms): 59 s on 8 vCPUs (AMD EPYC).", "HSE06 band edges of the host in our DFT code (4 atoms): 4 s on 16 vCPUs (AMD EPYC).", "HSE06 relaxation, with a search for lower states, in our DFT code, 5 runs (97 atoms): 16 to 20 s each on one H200.", "DD-RSH-CAM single point, with a search for lower states, in our DFT code (96 atoms): 214 s on 8 vCPUs (AMD EPYC).", "DD-RSH-CAM relaxation, with a search for lower states, in our DFT code, 2 runs (96 to 97 atoms): 92 to 769 s each on 8 vCPUs (AMD EPYC).", "DD-RSH-CAM band edges of the host in our DFT code (4 atoms): 5 s on 16 vCPUs (AMD EPYC).", "DD-RSH-CAM relaxation, with a search for lower states, in our DFT code, 5 runs (97 atoms): 24 to 37 s each on one H200.", "HSE06 single point, with a search for lower states, in our DFT code (97 atoms): 24 s on one H200.", "DD-RSH-CAM single point, with a search for lower states, in our DFT code (97 atoms): 55 s on one H200.", "HSE06 single point of a reference in our DFT code (2 atoms): 31 s on 8 vCPUs (AMD EPYC).", "r²SCAN+rVV10 single point, with a search for lower states, in our DFT code, 6 runs (96 to 97 atoms): 48 to 116 s each on 8 vCPUs (AMD EPYC, Intel Xeon).", "r²SCAN+rVV10 single point of a reference in our DFT code (2 atoms): 6 s on 8 vCPUs (AMD EPYC).", "G₀W₀ of the host in our DFT code (4 atoms): 4 s on 32 vCPUs (AMD EPYC).", "G₀W₀ of a doped supercell in our DFT code, 2 runs (97 atoms): 40 to 42 s each on 16 vCPUs (AMD EPYC)."]}